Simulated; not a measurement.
{"formula": "LuVO4", "space_group": "I4_1/amd", "property": "relaxed structure and ground state", "method": {"name": "AM05", "program": "VASP 6.6.1", "in_general": "The crystal is relaxed with density functional theory in VASP, a plane-wave PAW code, using AM05, a GGA functional, with spin. DFT starts from a learned potential's guess (PET-MAD or PET-OMat) where that lies near the starting structure, and from the starting structure too where the guess goes far. A few collinear magnetic orders are tried wherever a moment survives, and the relaxation keeps the starting symmetry unless such an order lowers it. All this is at 0 K, for perfectly ordered crystals, without zero-point energy, spin–orbit coupling, a Hubbard U or long-range dispersion forces. VASP gives the energies, forces and stresses, and our own optimiser moves the atoms and the cell, with the stress corrected for the finite cutoff."}, "values": {"volume_Å3_per_atom": 12.75, "density_g_per_cm3": 6.29, "band_gap_eV": 2.94, "least_direct_gap_eV": 2.94, "magnetic_order": "none"}, "structure": {"origin_choice": 2, "cell": {"a": 7.034, "c": 6.183}, "sites": [["Lu", "4a", 0, 0.75, 0.125], ["V", "4b", 0, 0.25, 0.375], ["O", "16h", 0, 0.0633, 0.1991]], "relaxed_in": "AM05", "starting_structure": "a measured one from the Crystallography Open Database", "before_relaxation": {"space_group": "I4_1/amd", "origin_choice": 2, "cell": {"a": 7.023, "c": 6.23}, "sites": [["Lu", "4a", 0, 0.75, 0.125], ["V", "4b", 0, 0.25, 0.375], ["O", "16h", 0, 0.0638, 0.2039]]}}, "measured": ["Measured at 298 K: a = 7.023 Å and c = 6.230 Å (Patwe et al., American Mineralogist, 2009; COD 9013518). The relaxed volume is 0.4% smaller. In the measured cell, the relaxed fractional coordinates put every atom within 0.03 Å of its measured place."], "notes_on_the_results": {"notes": ["Relaxed LuVO₄: space group I4_1/amd, 12 atoms in the primitive cell, 12.75 Å³ per atom, 6.29 g/cm³", "Neighbours: Lu has 8 O (4 at 2.25 and 4 at 2.40 Å) [distorted LuO₈ triangular dodecahedron]. V has 4 O at 1.71 Å [VO₄ tetrahedron, angles 101 to 114°]. O has 1 V at 1.71 Å and 2 Lu at 2.25 and 2.40 Å. The shortest Lu–V distance is 3.09 Å, Lu–Lu 3.84 Å and V–V 3.84 Å.", "Elemental O couldn't be calculated in AM05, so there is no formation energy.", "Magnetism: no moments survive from a start with parallel spins.", "Band gap (AM05): 2.94 eV, direct, at Γ."]}, "run_times": {"this_calculation": ["VASP, AM05 single point, 2 runs (12 atoms): 78 s (32 k-points, spin-polarised, light settings) and 90 s (5×5×5 k-mesh) on 16 vCPUs (AMD EPYC).", "The learned potential PET-OMat, finite-difference Hessian to precondition DFT's relaxation (12 atoms): 8 s on 4 vCPUs (Intel Xeon).", "VASP, AM05 relaxation (12 atoms, 32 k-points, 4 steps): 3.0 min on 16 vCPUs (AMD EPYC).", "VASP, AM05 single point with band energies (12 atoms, 4×4×4 k-mesh, bands at 64 k-points): 2.4 min on 16 vCPUs (AMD EPYC).", "Together these used 2.2 vCPU-hours."]}}